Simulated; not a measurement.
{"formula": "Cu6Zn3Ga", "space_group": "P2_1/m", "property": "electric field gradients and quadrupole couplings", "method": {"name": "r²SCAN", "program": "dft", "known_error": "In our tests on 74 crystals, 83 quadrupole couplings of various elements lay typically 10% from the measured ones, and within 25% four times in five, though small ones can be far off."}, "notes": ["The gradients are for atoms at rest. Vzz is the tensor's principal value of largest size. A coupling is the size of eQVzz/h, for the isotope's tabulated quadrupole moment Q (Stone, IAEA, INDC(NDS)-0833, 2021). A site's number counts its element's sites in the structure's order."], "caution": "Some of these results are doubtful; see the notes after them.", "structure": {"cell": {"a": 7.932, "b": 3.766, "c": 8.289, "beta": 93.68}, "sites": [["Cu", "2e", 0.0519, 0.25, 0.4008], ["Cu", "2e", 0.2515, 0.25, 0.0004], ["Cu", "2e", 0.3492, 0.25, 0.3022], ["Cu", "2e", 0.4491, 0.25, 0.5978], ["Cu", "2e", 0.6495, 0.25, 0.1982], ["Cu", "2e", 0.8503, 0.25, 0.7991], ["Zn", "2e", 0.1491, 0.25, 0.6993], ["Zn", "2e", 0.7472, 0.25, 0.5024], ["Zn", "2e", 0.9527, 0.25, 0.1016], ["Ga", "2e", 0.5542, 0.25, 0.8891]], "relaxed_in": "r²SCAN", "starting_structure": "a calculated one from the Alexandria database"}, "values": {"sites": {"Cu1": {"Vzz_1e21_V_per_m2": 1.74, "asymmetry": 0.59, "Vzz_axis": "at 36° to its shortest bond (to Zn)", "isotope": "63Cu", "quadrupole_coupling_size_MHz": 9.27, "highest_NQR_line_MHz": 4.9}, "Cu2": {"Vzz_1e21_V_per_m2": 2.16, "asymmetry": 0.58, "Vzz_axis": "at 34° to its shortest bond (to Zn)", "isotope": "63Cu", "quadrupole_coupling_size_MHz": 11.5, "highest_NQR_line_MHz": 6.05}, "Cu3": {"Vzz_1e21_V_per_m2": -1.17, "asymmetry": 0.26, "Vzz_axis": "at 44° to its shortest bond (to Cu)", "isotope": "63Cu", "quadrupole_coupling_size_MHz": 6.24, "highest_NQR_line_MHz": 3.16}, "Cu4": {"Vzz_1e21_V_per_m2": 1.37, "asymmetry": 0.79, "Vzz_axis": "at 60° to its shortest bond (to Ga)", "isotope": "63Cu", "quadrupole_coupling_size_MHz": 7.26, "highest_NQR_line_MHz": 3.99}, "Cu5": {"Vzz_1e21_V_per_m2": 2.13, "asymmetry": 0.58, "Vzz_axis": "at 50° to its shortest bond (to Ga)", "isotope": "63Cu", "quadrupole_coupling_size_MHz": 11.3, "highest_NQR_line_MHz": 5.99}, "Cu6": {"Vzz_1e21_V_per_m2": -1.8, "asymmetry": 0.76, "Vzz_axis": "along b", "isotope": "63Cu", "quadrupole_coupling_size_MHz": 9.6, "highest_NQR_line_MHz": 5.24}, "Zn1": {"Vzz_1e21_V_per_m2": -0.36, "asymmetry": 0.18, "isotope": "67Zn", "quadrupole_coupling_size_MHz": 1.07, "highest_NQR_line_MHz": 0.319}, "Zn2": {"Vzz_1e21_V_per_m2": -0.36, "asymmetry": 0.76, "isotope": "67Zn", "quadrupole_coupling_size_MHz": 1.08, "highest_NQR_line_MHz": 0.296}, "Zn3": {"Vzz_1e21_V_per_m2": null}, "Ga": {"Vzz_1e21_V_per_m2": 0.66, "asymmetry": 0.43, "isotope": "69Ga", "quadrupole_coupling_size_MHz": 2.72, "highest_NQR_line_MHz": 1.4}}}, "ground_state": {"method": "r²SCAN", "program": "dft", "energy_above_hull_meV_per_atom": 17, "magnetic_order": "none"}, "notes_on_the_results": {"notes": ["In 10²¹ V/m², Vzz comes out as −0.34 (asymmetry 0.34) at Zn3. That isn't given as a value, since it changes much with the k-points.", "At Cu1, a coarser mesh of k-points changes the gradient by 5%.", "At Cu2, a coarser mesh of k-points changes the gradient by 10%.", "At Cu3, a coarser mesh of k-points changes the gradient by 6%.", "At Cu6, a coarser mesh of k-points changes the gradient by 5%.", "By Löwdin's projections, Cu2's d orbitals hold 9.78 electrons, and dxy + dx²−y² − (dxz + dyz)/2 − dz² is +0.01, with z along the axis of Vzz; Cu5's d orbitals hold 9.78 electrons, and dxy + dx²−y² − (dxz + dyz)/2 − dz² is +0.01, with z along the axis of Vzz; Cu6's d orbitals hold 9.80 electrons, and dxy + dx²−y² − (dxz + dyz)/2 − dz² is −0.01, with z along the axis of Vzz. These counts move charge from anions to cations, so they compare only between sites with like neighbours, and to about 0.03 electron. A positive imbalance makes Vzz more positive, but uneven p orbitals, which aren't counted, often outweigh it.", "At Zn1, Zn2 and Ga, a coarser mesh of k-points may change the gradient by up to a quarter, or by 0.04 × 10²¹ V/m² where it is small."]}, "run_times": {"this_property": ["r²SCAN single point with electric field gradients, 2 runs (20 atoms): 73 s (378 k-points) and 96 s (784 k-points) on 16 vCPUs (Intel Xeon).", "r²SCAN single point (20 atoms, 378 k-points): 87 s on 16 vCPUs (Intel Xeon).", "Together these used 68 vCPU-minutes."]}}